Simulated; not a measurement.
{"molecule": "WFCl", "what": "The cross section and rate for the ionisation of chlorofluorotungsten by electrons, with its polarisability, in the gas", "formula": "ClFW", "about": "Each species is calculated as one molecule in vacuum, in its lowest form found. Molecules are chosen to fill series, and some have never been made.", "series": ["The ions of MFCl, in the gas", "The ions of WClX, in the gas", "The ions of WFX, in the gas", "The ions of WFₙCl, in the gas", "The ions of WF₂₋ₙClₙ, in the gas", "The ions of WFClₙ, in the gas"], "method": {"structure": "The lowest form found of the neutral, a triplet, from starts that the learned potential OrbMol-v2 proposed. It was relaxed in ωB97X-D3(BJ), in PySCF.", "cross_section": "The binary-encounter-Bethe (BEB) model of Kim and Rudd (Phys. Rev. A 50, 3954), a formula with no fitted constant, on the binding and kinetic energies of Hartree–Fock orbitals from PySCF 2.15.1. Those are in def2-TZVP. The level with the largest share (100%) of the orbital that ωB97X-D3(BJ)'s ion lacks is moved to ωB97M-V's vertical ionisation energy, as is any that lies above that, and the others keep Hartree–Fock's energies, which are often too deep. The rates depend strongly on those levels, so they're rougher than the peak. It's the total over all the ions that a collision gives, but leaves out excitation followed by autoionisation. Orbitals of like energies are listed together. Atoms beyond Ne have that basis uncontracted, and SBKJC core potentials, after Huo and Kim (Chem. Phys. Lett. 319, 576). Ionisation from those cores is left out.", "on_G₀W₀'s_levels": "The same sum, on ωB97X-D3(BJ)'s orbitals in that basis, with their binding energies from PySCF's G₀W₀ (density-fitted, by analytic continuation), and with no level moved. Each estimates a band of the photoelectron spectrum, without spin–orbit coupling, though beyond about 20 eV a real band often breaks up into satellites. Levels that DFT puts deeper than 40 eV only keep DFT's energies, and are marked so. A level's make-up is Löwdin's, in the free atoms' orbitals. Each spin has levels of its own, which only roughly stand for the ion's multiplets.", "dipole_and_polarisability": "ωB97M-V without its VV10 term, in PySCF, with all electrons in x2c-TZVPPall and diffuse functions. The polarisability is the electronic part alone, from the dipole in small static fields."}, "checks_against_measurements": ["On 1 measured peak cross section of a transition metal's compound, BEB on Hartree–Fock's levels is off by 0.30 Å² (2.0%), but that is too few to judge. BEB on G₀W₀'s levels is off by 9.7%.", "The rates, and the cross sections away from the peak, aren't checked.", "On 23 measured first photoelectron bands of transition metals' compounds (mostly closed shells), G₀W₀ is off by a mean of 0.25 eV (2.6%) and at most 0.7 eV, which passes the limit of 5% that was set beforehand. Their deeper levels aren't checked.", "On 16 measured polarisabilities (of hydrides, halides, three metallocenes and OsO4), ωB97M-V is off by a mean of 0.31 Å³ (3.6%), which passes the limit of 6% that was set beforehand, as do its trends. It had no case like this one, so this counts as unchecked."], "doubts": ["Some of these results are doubtful; see the notes after them."], "vertical_ionisation_energy_eV": {"ωB97M-V": 8.61, "PBE0-D3(BJ)": 8.18, "r²SCAN-D4": 7.92, "B2GP-PLYP-D3(BJ)": 8.38, "CCSD(T)": 8.34}, "Hartree–Fock_orbitals_[binding_eV,kinetic_eV,electrons]": [[7.6, 22.0, 1, "moved to the ionisation energy"], [10.1, 28.6, 1], [11.7, 47.0, 2], [13.7, 23.2, 4], [14.8, 34.2, 2], [18.0, 79.2, 4], [19.5, 77.4, 2], [30.1, 16.5, 2], [42.5, 106.3, 2], [52.8, 51.0, 2], [56.2, 50.2, 2], [57.6, 49.7, 2], [94.7, 37.1, 1], [97.1, 36.4, 1], [715.7, 1013.4, 2]], "BEB_cross_section_Å²": {"10 eV": 0.167, "12 eV": 0.551, "15 eV": 1.45, "20 eV": 3.33, "30 eV": 5.93, "50 eV": 7.97, "70 eV": 8.45, "100 eV": 8.3, "200 eV": 6.74, "500 eV": 4.06, "1000 eV": 2.49}, "its_peak": {"eV": 76, "Å²": 8.47}, "BEB_rate_coefficient_for_Maxwellian_electrons_m³_per_s": {"kT = 2 eV": {"value": 3e-16, "with_the_methods'_highest_and_lowest_ionisation_energies": [3e-16, 4.1e-16]}, "kT = 3 eV": {"value": 2.1e-15, "with_the_methods'_highest_and_lowest_ionisation_energies": [2.1e-15, 2.5e-15]}, "kT = 5 eV": {"value": 1.2e-14, "with_the_methods'_highest_and_lowest_ionisation_energies": [1.2e-14, 1.4e-14]}, "kT = 10 eV": {"value": 6.1e-14, "with_the_methods'_highest_and_lowest_ionisation_energies": [6.1e-14, 6.4e-14]}}, "on_G₀W₀'s_levels": {"G₀W₀_levels_[binding_eV,kinetic_eV,electrons,make-up]": [[7.7, 23.9, 1, "60% W 6s, 38% W 5d"], [9.3, 27.0, 1, "56% W 6s, 40% W 5d"], [9.5, 45.6, 2, "99% W 5d"], [13.1, 24.9, 4, "89% Cl 3p"], [13.9, 39.4, 2, "76% Cl 3p"], [16.0, 78.5, 4, "88% F 2p"], [17.2, 73.8, 2, "71% F 2p"], [25.7, 16.6, 2, "90% Cl 3s"], [36.6, 107.8, 2, "89% F 2s"], [48.9, 50.9, 2, "100% W 5p", "DFT's"], [51.0, 50.0, 4, "98% W 5p", "DFT's"], [86.2, 37.3, 2, "99% W 5s", "DFT's"], [674.5, 1012.9, 2, "100% F 1s", "DFT's"]], "BEB_cross_section_Å²": {"8 eV": 0.0366, "10 eV": 0.459, "12 eV": 1.15, "15 eV": 2.37, "20 eV": 4.62, "30 eV": 7.49, "50 eV": 9.61, "70 eV": 10.0, "100 eV": 9.75, "200 eV": 7.81, "500 eV": 4.65, "1000 eV": 2.84}, "its_peak": {"eV": 72, "Å²": 10.0}, "BEB_rate_coefficient_for_Maxwellian_electrons_m³_per_s": {"kT = 2 eV": 5.9e-16, "kT = 3 eV": 3.6e-15, "kT = 5 eV": 1.8e-14, "kT = 10 eV": 8e-14}, "agreement": "Its first level, at 7.74 eV, is 7% below ωB97M-V's vertical ionisation energy without its spin–orbit shift. Its peak is 19% above that on Hartree–Fock's levels, and its rate at kT = 3 eV is 69% above theirs."}, "in_ωB97M-V": {"dipole_moment_D": 0.62, "mean_polarisability_Å³": 9.14}, "atoms_in_ωB97X-D3(BJ)_Å": "W 0.000 0.000 0.000; F -1.107 -1.394 -0.465; Cl 1.348 1.659 0.565", "notes_on_the_results": {"doubts": ["The spin–orbit shift, which is only rough for a transition metal's ions, is 0.30 eV for the vertical ionisation energy.", "The methods disagree on the spin of WFCl: the quintet is lower in PBE0-D3(BJ) and r²SCAN-D4, by up to 0.44 eV. The relaxed WFCl is taken as the triplet in every method.", "The methods disagree on the spin of WFCl: the singlet is lower in r²SCAN-D4, by up to 0.13 eV. The relaxed WFCl is taken as the triplet in every method."]}, "run_times": ["ωB97X-D3(BJ) relaxations of a neutral species, with its vibrations, and its single points in four functionals and with spin–orbit coupling, and its ions at that structure, its Hartree–Fock orbitals and its dipole in small fields, in PySCF (3 atoms): 905 s on 4 vCPUs (AMD EPYC).", "ωB97X-D3(BJ) single points of a neutral and its cation, with the neutral's Hartree–Fock orbitals and G0W0 levels, in PySCF (3 atoms): 46 s on 4 vCPUs (Intel Xeon)."]}